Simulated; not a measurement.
{"formula": "Mg3Pd20Si6", "space_group": "Fm-3m", "property": "relaxed structure and formation energy", "method": {"name": "r²SCAN", "program": "dft", "known_error": "On alloys and other crystals with few anions or none in our tests, it missed measured formation enthalpies by 0.05 eV per atom and volumes by 1.5% on average. Its competing phases and elements may have used any of our builds. Put on one zero, their energies agreed within 0.13 meV per atom in nine of ten, but about one magnetic run in fifty ended in another state."}, "notes": ["A learned potential took the relaxation's first steps, and DFT finished it. No distortion of lower symmetry was looked for, except any that an order of spins or orbitals brings, so the crystal may be unstable against one.", "The hull is built from a list of measured and predicted phases of these elements, in the same method. Most of those were relaxed by a learned potential and then loosely by DFT, which in a few left the potential's cell as it was.", "In our tests the cohesive energies of 22 transition metals missed by 0.4 eV per atom on average, and a compound carries its elements' errors in proportion.", "The states at the Fermi level are averaged over about 0.1 eV.", "A label such as Mg1 counts that element's sites, in the structure's order.", "The formation energy is relative to hcp Mg, fcc Pd (ferromagnetic in r²SCAN, unlike the real metal; the moments lower that metal by about 10 meV per Pd atom) and diamond Si.", "Our list of phases has no other structure of this formula, so none was compared."], "structure": {"cell": {"a": 12.059}, "sites": [["Mg", "4a", 0, 0, 0], ["Mg", "8c", 0.25, 0.25, 0.25], ["Pd", "32f", 0.3804, 0.3804, 0.3804], ["Pd", "48h", 0, 0.1707, 0.1707], ["Si", "24e", 0.2708, 0, 0]], "relaxed_in": "r²SCAN", "before_relaxation": {"source": "a guess, made by putting other elements into another crystal's structure, and relaxing or resizing it with learned potentials", "space_group": "Fm-3m", "cell": {"a": 12.066}, "sites": [["Mg", "4a", 0, 0, 0], ["Mg", "8c", 0.25, 0.25, 0.25], ["Pd", "32f", 0.3807, 0.3807, 0.3807], ["Pd", "48h", 0, 0.1709, 0.1709], ["Si", "24e", 0.2692, 0, 0]]}}, "values": {"formation_energy_eV_per_atom": -0.655, "energy_above_hull_meV_per_atom": 6, "cohesive_energy_eV_per_atom": 4.63, "band_gap_eV": 0.0, "states_at_fermi_level_per_eV_per_atom": 0.36, "unenhanced_sommerfeld_coefficient_mJ_per_K2_per_mol_of_atoms": 0.85, "density_g_per_cm3": 8.98, "volume_Å3_per_atom": 15.12, "magnetic_order": "none", "dimensions_of_bonding": 3, "is_polar": false, "nearest_neighbours_Å": {"Pd–Si": 2.39, "Mg–Pd": 2.72}, "neighbours": {"Mg1": "12 Pd at 2.91 Å", "Mg2": "16 Pd (4 at 2.72 and 12 at 3.30 Å)", "Pd1": "3 Si at 2.43 Å, 1 Mg at 2.72 Å and 9 Pd (3 at 2.88 and 6 at 2.98 Å)", "Pd2": "2 Si at 2.39 Å (151° apart), 9 Pd (1 at 2.71, 4 at 2.91 and 4 at 2.98 Å) and 3 Mg (1 at 2.91 and 2 at 3.30 Å)", "Si": "8 Pd (4 at 2.39 and 4 at 2.43 Å) [square antiprism]"}, "shortest_distances_of_other_pairs_Å": {"Mg–Si": 3.27, "Si–Si": 3.91}, "lowest_mixture_of_other_formulas": [{"formula": "Pd3Si", "space_group": "Pnma", "share_of_atoms": 0.483, "formation_energy_eV_per_atom": -0.608, "structure_is_from": "the Materials Project"}, {"formula": "Mg2Pd5Si", "space_group": "Pbam", "share_of_atoms": 0.414, "formation_energy_eV_per_atom": -0.719, "structure_is_from": "Alexandria"}, {"formula": "Pd2Si", "space_group": "P-62m", "share_of_atoms": 0.103, "formation_energy_eV_per_atom": -0.683, "structure_is_from": "the Materials Project"}], "energy_above_that_mixture_meV_per_atom": 6}, "notes_on_the_results": {"notes": ["The relaxed crystal is itself among the listed phases, one built by analogy with a form of Sc₃Pd₂₀Si₆.", "No lower state came from starting with parallel spins."]}, "run_times": {"relaxation_and_ground_state": ["The learned potential PET-MAD, first guess at the structure, which DFT may not use (29 atoms): 12 s on 4 vCPUs (AMD EPYC).", "r²SCAN single point, 4 runs (29 atoms): from 25 s (4×4×4 k-mesh, light settings) to 82 s (3×3×3 k-mesh, spin-polarised) on 4 vCPUs (Intel Xeon), summing to 3.1 min.", "r²SCAN single point (29 atoms, 6×6×6 k-mesh): 19 s on 16 vCPUs (Intel Xeon).", "r²SCAN relaxation (29 atoms, 5×5×5 k-mesh, 4 steps): 19 s on 16 vCPUs (Intel Xeon).", "r²SCAN single point with band energies (29 atoms, 5×5×5 k-mesh, bands at 29 k-points): 16 s on 16 vCPUs (Intel Xeon).", "Together these used 28 vCPU-minutes."]}}